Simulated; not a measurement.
{"formula": "K2SnS3", "space_group": "P-1", "property": "band gap under pressure", "method": {"name": "r²SCAN+rVV10, from cells of slightly less and more volume with the shape and atoms relaxed, at 0 K", "program": "dft", "known_error": "In our tests of r²SCAN on nine mostly stiff crystals without moments, the gap's dE/d ln V was on average 1.0 eV from the measured one and its dE/dP 7 meV per GPa, though a soft crystal's error per GPa can be many times that."}, "notes": ["The slopes leave out spin–orbit coupling, which can change them.", "The remaining notes are on the crystal's structure and ground state.", "The gap in r²SCAN+rVV10 is typically 20 to 30% too narrow, by our tests."], "caution": "Some of these results are doubtful; see the notes after them.", "structure": {"cell": {"a": 6.647, "b": 7.378, "c": 8.154, "alpha": 75.6, "beta": 73.99, "gamma": 67.44}, "sites": [["K", "2i", 0.0909, 0.2087, 0.1239], ["K", "2i", 0.3611, 0.5329, 0.3073], ["Sn", "2i", 0.3501, 0.0658, 0.6941], ["S", "2i", 0.1471, 0.3993, 0.7179], ["S", "2i", 0.2751, 0.9433, 0.4671], ["S", "2i", 0.3667, 0.8156, 0.9368]], "relaxed_in": "r²SCAN+rVV10", "starting_structure": "a calculated one from the Materials Project"}, "values": {"gap_slope_with_pressure_meV_per_GPa": 19.1, "gap_slope_with_log_volume_eV": -0.36, "least_direct_gap_slope_with_log_volume_eV": -0.16, "hydrostatic_bulk_modulus_GPa": 19.0}, "ground_state": {"method": "r²SCAN+rVV10", "program": "dft", "energy_above_hull_meV_per_atom": 0, "band_gap_eV": 2.74, "band_gap_with_spin_orbit_eV": 2.74, "magnetic_order": "none"}, "notes_on_the_results": {"notes": ["With 2% less and more volume (steps of 0.02 in ln V), and the shape and atoms relaxed, the pressure changes by +0.40 and −0.36 GPa, which is a bulk modulus of 19.0 GPa. Each 1% of volume changes a by 0.44%, b by 0.34% and c by 0.33%, and the angles too.", "The r²SCAN+rVV10 gap changes by +8 meV when squeezed and by −7 meV when stretched, so dE/d ln V is −0.36 eV and dE/dP is 19.1 meV per GPa.", "The least direct gap changes by +4 meV when squeezed and by −3 meV when stretched, so its dE/d ln V is −0.16 eV and its dE/dP is 8.7 meV per GPa.", "A slope of under 1 eV in the volume is within the method's error, so even its sign is unsure."]}, "run_times": {"this_property": ["r²SCAN+rVV10 relaxation in a fixed cell, 11 runs (12 atoms, 120 k-points): from 6 s (1 step) to 45 s (6 steps) on 16 vCPUs, summing to 4.8 min.", "r²SCAN+rVV10 single point with band energies, 3 runs (12 atoms, 36 k-points): from 4 s (bands at 74 k-points) to 11 s (bands at 75 k-points) on 16 vCPUs, summing to 19 s.", "Together these used 82 vCPU-minutes."]}}